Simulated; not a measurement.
{"material": "P6₃/mmc Ti(0001) on Fm-3m LaH₂(111)", "family": "joints between two conductors", "design": {"substrate": "LaH2", "film": "Ti", "fit": 1}, "method": "One abrupt interface between two stoichiometric slabs in vacuum, at 0 K, with the film strained to the substrate. Indices are on the axes of each space group's standard setting. Each crystal was relaxed beforehand in r²SCAN+rVV10 in VASP. The learned potential PET-MAD ranked its faces and endings, and with D3 chose the arrangement, and but for magnetic metals and some other magnets set the film's thinning and inner displacements and each slab's far face, which DFT holds as they are. r²SCAN+rVV10 in our DFT code (PAW, 480 eV, dipole correction) relaxed up to 6 Å on each side of the interface, and the same atoms of each slab alone, for up to three pairs of endings. The values are those of the pair with the highest work of separation less the cost of its two cuts, which is the potential's less what the bare slabs gain in DFT.", "check_against_measurements": {"summary": "The works were compared with published values for 30 pairs. The 6 pairs of solid elements, whose values rest on estimated surface energies, were 0.27 J/m² off (root mean square), but the 24 of a metal on a carbide, nitride or boride, mostly measured as liquid drops and then raised by 28% (the median by which the solid metals' calculated surface energies exceed their liquids' measured surface tensions), were 1.3 J/m² too high on average, and their differences hardly beat predicting none (1.15 against 1.26 J/m²). The work functions of 41 faces, nearly all of elements, were 0.31 eV off, and 0.11 eV too low on average. Works between other compounds, and the distance, are unchecked. About a fifth of the library was added after this comparison: most of its magnets, ordered alloys and semimetals, every crystal of over 24 atoms, and those with Pr, Nd or a noble gas.", "properties": {"work of separation": {"bar": "missed, with an error in a change of 1.18 J/m², against a bar of 0.45 and 1.44 for predicting no change", "least_change_taken_as_resolved": "1.45 J/m²"}, "contact potential": {"bar": "missed, with an error in a change of 0.41 eV, against a bar of 0.30 and 0.82 for predicting no change", "least_change_taken_as_resolved": "0.45 eV"}}}, "warnings": ["Nothing tests how far the two crystals would react in time, or whether this interface could be grown. Other faces, endings or oxygen contents can give very different values."], "substrate": {"formula": "LaH2", "space_group": "Fm-3m", "lattice_lengths_A": [5.651, 5.651, 5.651], "face": "(111)", "cells_in_the_ending": 1, "outer_planes_before_relaxing": "H, La at 0.8 Å, H at 1.6 Å", "on_the_relaxed_bare_face": "each element's outermost atom lies at a depth of 0.0 Å for H and 0.9 Å for La", "bare_work_function_eV": 2.58}, "film": {"formula": "Ti", "space_group": "P6_3/mmc", "lattice_lengths_A": [2.93, 2.93, 4.638], "face": "(0001)", "cells_in_the_ending": 1, "outer_planes_before_relaxing": "Ti, Ti at 2.3 Å", "note": "The lattice lengths are the unstrained crystal's, and the bare levels the strained film's.", "bare_work_function_eV": 4.68}, "fit": "13 cells of Ti(0001) on 7 of LaH₂(111), with [52-70] along [2-31], in 96.8 Å² and 149 atoms; the film is strained by +0.1% and +0.1% in the plane and +0.0% along its normal", "values": {"work_of_separation_J_per_m2": 2.33, "shortest_distance_across_A": 1.99, "contact_potential_eV": 2.1}, "standard_errors": {}, "definitions": {"work_of_separation_J_per_m2": "The energy to part the interface into two relaxed slabs, with the film still strained.", "shortest_distance_across_A": "The shortest distance between an atom of the substrate and one of the film.", "contact_potential_eV": "The film's work function less the substrate's, on the bare faces that join."}, "search": ["the learned potential PET-MAD, with D3's dispersion, relaxed 32 placings, and has a work of separation of 2.33 J/m² for this one", "LaH₂ ends, before relaxing and in one cell of its face, in H, La at 0.8 Å, H at 1.6 Å", "Ti ends, before relaxing and in one cell of its face, in Ti, Ti at 2.3 Å"], "other_endings": [], "bonding": "shortest distance across 1.99 Å (Ti–H, the film's atom first); contacts within 1.17 times their covalent radii and 0.7 Å of both atoms' shortest: Ti–H 15.5 per nm² at 1.99–2.11 Å", "structure": {"cell_A": [[-1.998, 10.381, 0.0], [-7.991, -6.921, 0.0], [0.0, 0.0, 35.84]], "symbols": "H La H H La H H La H H La H H La H H La H H La H H La H H La H H La H H La H H La H H La H H La H H La H H La H H La H H La H H La H H La H H La H H La H H La H H La H H La H H La H H La H H La H Ti Ti Ti Ti Ti Ti Ti Ti Ti Ti Ti Ti Ti Ti Ti Ti Ti Ti Ti Ti Ti Ti Ti Ti Ti Ti Ti Ti Ti Ti Ti Ti Ti Ti Ti Ti Ti Ti Ti Ti Ti Ti Ti Ti Ti Ti Ti Ti Ti Ti Ti Ti Ti Ti Ti Ti Ti Ti Ti Ti Ti Ti Ti Ti Ti", "substrate_atoms": 84, "positions_from_the_learned_potential_A": [[-6.0, -1.15, 6.66], [-5.99, -3.46, 7.56], [-4.01, -2.31, 8.27], [-5.99, -3.46, 9.9], [-3.99, -2.31, 10.75], [-5.99, -1.15, 11.56], [-4.0, -2.31, 13.19], [-6.0, -1.14, 13.99], [-6.0, -3.46, 14.72], [-6.03, -1.09, 16.4], [-5.97, -3.46, 17.19], [-4.05, -2.34, 17.96], [-8.0, 2.31, 6.66], [-7.99, -0.0, 7.56], [-6.0, 1.15, 8.27], [-7.99, 0.0, 9.9], [-5.99, 1.15, 10.75], [-7.99, 2.31, 11.56], [-5.99, 1.15, 13.19], [-7.98, 2.3, 14.01], [-7.99, -0.01, 14.81], [-7.95, 2.27, 16.44], [-8.04, -0.05, 17.31], [-5.48, 1.54, 18.87], [-4.0, 2.31, 6.66], [-4.0, -0.0, 7.56], [-2.01, 1.15, 8.27], [-4.0, 0.0, 9.9], [-2.0, 1.15, 10.75], [-4.0, 2.31, 11.56], [-2.0, 1.15, 13.19], [-3.99, 2.31, 14.01], [-4.0, -0.01, 14.77], [-3.98, 2.31, 16.44], [-4.0, -0.03, 17.25], [-2.53, 1.35, 18.87], [-6.0, 5.77, 6.66], [-5.99, 3.46, 7.56], [-4.01, 4.61, 8.27], [-5.99, 3.46, 9.9], [-3.99, 4.61, 10.75], [-5.99, 5.77, 11.56], [-4.0, 4.61, 13.19], [-5.97, 5.77, 14.0], [-6.0, 3.47, 14.77], [-5.91, 5.76, 16.4], [-5.99, 3.47, 17.25], [-3.87, 3.99, 18.87], [-8.0, -4.61, 6.66], [-2.0, 10.38, 7.56], [-8.0, 4.61, 8.27], [-0.0, 0.0, 9.9], [-7.99, 4.61, 10.75], [-7.99, -4.61, 11.56], [-7.99, 4.61, 13.19], [-7.99, -4.63, 14.0], [-9.97, 3.46, 14.81], [-8.02, -4.67, 16.4], [-9.9, 3.43, 17.3], [-7.98, 4.69, 17.94], [-2.0, 5.77, 6.66], [-2.0, 3.46, 7.56], [-8.0, -2.31, 8.27], [-2.0, 3.46, 9.9], [-7.99, -2.31, 10.75], [-2.0, 5.77, 11.56], [-7.99, -2.31, 13.19], [-1.99, 5.77, 14.01], [-1.98, 3.47, 14.77], [-2.03, 5.76, 16.44], [-1.95, 3.47, 17.24], [-7.9, -2.34, 17.96], [-2.0, -1.15, 6.66], [-4.0, 6.92, 7.56], [-2.01, 8.07, 8.27], [-4.0, 6.92, 9.9], [-2.0, 8.07, 10.75], [-2.0, -1.15, 11.56], [-2.0, 8.07, 13.19], [-1.99, -1.15, 14.02], [-3.99, 6.93, 14.8], [-1.97, -1.12, 16.44], [-4.0, 6.99, 17.3], [-1.96, 8.04, 18.96], [-6.11, -5.17, 29.18], [-5.95, -3.48, 27.01], [-6.11, -5.16, 24.65], [-5.98, -3.48, 22.15], [-8.09, 5.06, 19.87], [-6.88, 2.55, 29.18], [-6.72, 4.24, 27.01], [-6.87, 2.56, 24.65], [-6.77, 4.24, 22.27], [-6.84, 2.45, 20.12], [-5.19, 4.95, 29.18], [-5.03, 6.64, 27.01], [-5.18, 4.95, 24.65], [-5.09, 6.67, 22.32], [-5.2, 5.01, 20.06], [-5.65, -0.11, 29.18], [-5.49, 1.58, 27.01], [-5.64, -0.1, 24.65], [-5.48, 1.54, 22.34], [-5.7, -0.12, 20.07], [-3.96, 2.28, 29.18], [-3.8, 3.98, 27.01], [-3.95, 2.29, 24.65], [-3.88, 3.99, 22.33], [-3.96, 2.28, 20.02], [-2.27, 4.68, 29.18], [-2.11, 6.37, 27.01], [-2.26, 4.69, 24.65], [-2.16, 6.38, 22.37], [-2.37, 4.69, 20.12], [-4.42, -2.77, 29.18], [-4.26, -1.08, 27.01], [-4.42, -2.76, 24.65], [-4.26, -1.08, 22.27], [-4.31, -2.67, 19.87], [-2.73, -0.38, 29.18], [-2.57, 1.32, 27.01], [-2.72, -0.37, 24.65], [-2.54, 1.37, 22.33], [-2.63, -0.28, 20.11], [-1.04, 2.02, 29.18], [-0.88, 3.71, 27.01], [-1.03, 2.03, 24.65], [-0.9, 3.74, 22.28], [-0.99, 2.02, 20.07], [-7.34, -2.51, 29.18], [-7.18, -0.81, 27.01], [-7.34, -2.5, 24.65], [-7.18, -0.86, 22.32], [-7.5, -2.45, 19.87], [-3.5, 7.34, 29.18], [-3.34, 9.04, 27.01], [-3.49, 7.35, 24.65], [-3.35, 9.05, 22.38], [-3.5, 7.39, 20.21], [-9.8, 2.82, 29.18], [-7.64, -5.87, 27.01], [-9.79, 2.83, 24.65], [-7.64, -5.83, 22.31], [-9.76, 2.76, 20.22], [-8.57, 0.16, 29.18], [-8.41, 1.85, 27.01], [-8.56, 0.16, 24.65], [-8.39, 1.84, 22.39], [-8.63, 0.15, 20.24]], "relaxed_positions_A": [[-6.0, -1.15, 6.66], [-5.99, -3.46, 7.56], [-4.01, -2.31, 8.27], [-5.99, -3.46, 9.9], [-3.99, -2.31, 10.75], [-5.99, -1.15, 11.56], [-4.0, -2.31, 13.19], [-5.99, -1.14, 13.98], [-5.99, -3.46, 14.73], [-6.01, -1.1, 16.4], [-5.98, -3.47, 17.16], [-4.06, -2.38, 17.96], [-8.0, 2.31, 6.66], [-7.99, -0.0, 7.56], [-6.0, 1.15, 8.27], [-7.99, 0.0, 9.9], [-5.99, 1.15, 10.75], [-7.99, 2.31, 11.56], [-5.99, 1.15, 13.19], [-7.98, 2.3, 14.03], [-7.99, -0.02, 14.82], [-7.97, 2.31, 16.48], [-8.0, -0.07, 17.26], [-5.48, 1.56, 18.99], [-4.0, 2.31, 6.66], [-4.0, -0.0, 7.56], [-2.01, 1.15, 8.27], [-4.0, 0.0, 9.9], [-2.0, 1.15, 10.75], [-4.0, 2.31, 11.56], [-2.0, 1.15, 13.19], [-3.99, 2.3, 14.05], [-4.0, -0.02, 14.81], [-3.99, 2.3, 16.56], [-4.01, -0.06, 17.29], [-2.59, 1.37, 18.99], [-6.0, 5.77, 6.66], [-5.99, 3.46, 7.56], [-4.01, 4.61, 8.27], [-5.99, 3.46, 9.9], [-3.99, 4.61, 10.75], [-5.99, 5.77, 11.56], [-4.0, 4.61, 13.19], [-5.97, 5.75, 13.98], [-6.0, 3.47, 14.8], [-5.92, 5.75, 16.4], [-6.02, 3.5, 17.28], [-3.87, 3.97, 18.99], [-8.0, -4.61, 6.66], [-2.0, 10.38, 7.56], [-8.0, 4.61, 8.27], [-0.0, 0.0, 9.9], [-7.99, 4.61, 10.75], [-7.99, -4.61, 11.56], [-7.99, 4.61, 13.19], [-8.01, -4.63, 13.99], [-9.97, 3.47, 14.82], [-8.02, -4.67, 16.4], [-9.92, 3.46, 17.26], [-8.0, 4.71, 17.97], [-2.0, 5.77, 6.66], [-2.0, 3.46, 7.56], [-8.0, -2.31, 8.27], [-2.0, 3.46, 9.9], [-7.99, -2.31, 10.75], [-2.0, 5.77, 11.56], [-7.99, -2.31, 13.19], [-2.0, 5.76, 14.03], [-1.98, 3.47, 14.8], [-1.99, 5.74, 16.48], [-1.93, 3.45, 17.28], [-7.88, -2.35, 17.96], [-2.0, -1.15, 6.66], [-4.0, 6.92, 7.56], [-2.01, 8.07, 8.27], [-4.0, 6.92, 9.9], [-2.0, 8.07, 10.75], [-2.0, -1.15, 11.56], [-2.0, 8.07, 13.19], [-1.99, -1.15, 14.03], [-4.01, 6.92, 14.82], [-2.01, -1.15, 16.48], [-4.02, 6.97, 17.25], [-1.98, 8.07, 18.95], [-6.14, -5.16, 29.22], [-5.97, -3.47, 27.05], [-6.13, -5.15, 24.69], [-5.97, -3.46, 22.17], [-8.11, 5.07, 19.92], [-6.9, 2.56, 29.22], [-6.74, 4.25, 27.05], [-6.9, 2.57, 24.69], [-6.78, 4.26, 22.35], [-6.85, 2.48, 20.21], [-5.21, 4.96, 29.22], [-5.05, 6.65, 27.05], [-5.21, 4.96, 24.69], [-5.1, 6.66, 22.38], [-5.21, 5.0, 20.16], [-5.67, -0.1, 29.22], [-5.51, 1.59, 27.05], [-5.67, -0.09, 24.69], [-5.48, 1.55, 22.41], [-5.69, -0.12, 20.17], [-3.98, 2.29, 29.22], [-3.82, 3.99, 27.05], [-3.98, 2.3, 24.69], [-3.87, 3.98, 22.4], [-3.98, 2.3, 20.15], [-2.29, 4.69, 29.22], [-2.13, 6.38, 27.05], [-2.29, 4.7, 24.69], [-2.18, 6.37, 22.4], [-2.38, 4.7, 20.21], [-4.45, -2.76, 29.22], [-4.28, -1.07, 27.05], [-4.44, -2.76, 24.69], [-4.26, -1.11, 22.34], [-4.3, -2.66, 19.92], [-2.75, -0.37, 29.22], [-2.59, 1.32, 27.05], [-2.75, -0.36, 24.69], [-2.57, 1.37, 22.4], [-2.68, -0.29, 20.2], [-1.06, 2.03, 29.22], [-0.9, 3.72, 27.05], [-1.06, 2.04, 24.69], [-0.88, 3.75, 22.35], [-1.03, 2.02, 20.16], [-7.36, -2.5, 29.22], [-7.2, -0.8, 27.05], [-7.36, -2.49, 24.69], [-7.19, -0.86, 22.38], [-7.51, -2.42, 19.91], [-3.52, 7.35, 29.22], [-3.36, 9.04, 27.05], [-3.52, 7.36, 24.69], [-3.34, 9.08, 22.41], [-3.51, 7.43, 20.26], [-9.82, 2.83, 29.22], [-7.67, -5.86, 27.05], [-9.82, 2.83, 24.69], [-7.62, -5.83, 22.38], [-9.76, 2.79, 20.27], [-8.59, 0.16, 29.22], [-8.43, 1.86, 27.05], [-8.59, 0.17, 24.69], [-8.41, 1.81, 22.41], [-8.65, 0.14, 20.27]], "largest_force_eV_per_A": 0.018}, "run_times": ["structure search with the learned potential PET-MAD and D3 (149 atoms): 223 s on 16 vCPUs (AMD EPYC).", "r²SCAN+rVV10 relaxation of a slab in our DFT code, 3 runs (65 to 149 atoms): 42 to 805 s each on 16 vCPUs (AMD EPYC, Intel Xeon).", "r²SCAN+rVV10 single point of a slab in our DFT code, 3 runs (65 to 149 atoms): 35 to 470 s each on 16 vCPUs (AMD EPYC)."]}